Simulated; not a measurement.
{"formula": "TbH2Br", "space_group": "R-3m", "property": "dielectric response", "method": {"name": "r²SCAN perturbation theory for the field, and r²SCAN+rVV10 finite displacements for the vibrations, at 0 K", "program": "our DFT code", "known_error": "In our tests against measurements, in r²SCAN, electronic permittivities of main-group and closed-shell compounds were typically 4% too high (65 crystals), and static ones under 20 were 4% off (85, mostly measured at room temperature), but no tested crystal had 4f in the core without being an oxide."}, "notes": ["The indices and the reflectance, at normal incidence, hold well below the gap and above the vibrations, and the polarisability is by Clausius and Mossotti's relation. A single permittivity is a mean over directions, and the single index and the reflectance follow from the mean electronic permittivity. The principal indices are listed lowest first, and the birefringence is their spread.", "Tensors have x along a and y in the plane of a and b, and a Born tensor is that of the atom at its site's listed position, with a row for each direction of the field. An element's sites are numbered in the structure's order.", "The listed frequencies are harmonic, at Γ and transverse, with each degenerate set given once. Stability away from Γ wasn't calculated.", "The remaining notes are on the crystal's structure and ground state.", "Tb is calculated as trivalent, with its 4f electrons held in the core, so their moment and levels are left out. Its PAW file is pslibrary's, regenerated with an added f projector that was set by agreement with VASP.", "The gap in r²SCAN+rVV10 is typically 20 to 30% too narrow, by our tests."], "values": {"static_permittivity": 9.78, "electronic_permittivity": 5.07, "ionic_permittivity": 4.71, "refractive_index": 2.25, "principal_refractive_indices": [2.034, 2.353, 2.353], "birefringence": 0.319, "reflectance_below_the_gap": 0.148, "electronic_polarisability_Å3_per_formula_unit": 8.62, "static_permittivity_tensor": [[12.1, 0, 0], [0, 12.1, 0], [0, 0, 5.17]], "electronic_permittivity_tensor": [[5.54, 0, 0], [0, 5.54, 0], [0, 0, 4.14]], "born_charges_e": [{"site": "Tb", "mean": 3.17, "tensor": [[3.72, 0, 0], [0, 3.72, 0], [0, 0, 2.06]]}, {"site": "H1", "mean": -1.06, "tensor": [[-1.16, 0, 0], [0, -1.16, 0], [0, 0, -0.85]]}, {"site": "H2", "mean": -1.07, "tensor": [[-1.43, 0, 0], [0, -1.43, 0], [0, 0, -0.34]]}, {"site": "Br", "mean": -1.04, "tensor": [[-1.12, 0, 0], [0, -1.12, 0], [0, 0, -0.87]]}], "infrared_active_frequencies_cm-1": [119, 184, 660, 671, 1211, 1264], "permittivity_that_each_adds": [1.25, 0.16, 0.04, 2.77, 0.14, 0.34], "other_optical_frequencies_cm-1": [46, 98, 124, 207, 782, 828, 1198, 1256], "highest_polar_longitudinal_frequency_cm-1": 1341}, "structure": {"cell": {"a": 3.755, "c": 30.834}, "sites": [["Tb", "6c", 0, 0, 0.1146], ["H", "6c", 0, 0, 0.1867], ["H", "6c", 0, 0, 0.4544], ["Br", "6c", 0, 0, 0.2816]], "relaxed_in": "r²SCAN+rVV10", "starting_structure": "a calculated one from the Materials Project"}, "ground_state": {"method": "r²SCAN+rVV10", "program": "our DFT code", "energy_above_hull_meV_per_atom": 0, "magnetic_order_without_4f_moments": "none"}, "notes_on_the_results": {"notes": ["Of the 4.71 that the ions add to the mean permittivity, 2.77 comes from the vibration at 671 cm⁻¹ (kinetic energy 99% H) and 1.25 from that at 119 cm⁻¹ (67% Br and 33% Tb). The polar vibrations' mean frequency, weighted by what each adds and taken over inverse squares, is 217 cm⁻¹.", "The lowest optical vibration's kinetic energy is 58% Tb and 41% Br, and the highest one's 100% H.", "The structure's symmetry forbids piezoelectricity."]}, "run_times": {"this_property": ["Our DFT code, r²SCAN+rVV10 finite-difference Γ-point phonons with their ground state (8 atoms, 144 k-points): 1.7 min on 16 vCPUs (Intel Xeon).", "Our DFT code, r²SCAN DFPT permittivity and Born charges with their ground state (8 atoms, 144 k-points, 2,496-point k-mesh for the field's response in a reduced basis): 3.2 min on 16 vCPUs (AMD EPYC).", "Together these used 79 vCPU-minutes."]}}